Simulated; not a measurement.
{"formula": "KZnMoF6", "space_group": "Imma", "property": "altermagnetism and spin splitting", "method": {"name": "r²SCAN+U (U = 2.7 eV on Mo)", "program": "dft", "known_error": "Its classing of a given order agreed with a second analysis for all 137 antiferromagnets in our tests, and r²SCAN overstated the largest splitting by 40% in the one metal that we set against photoemission (Yang et al., arXiv:2405.12575)."}, "notes": ["These values belong to the calculated collinear order, which may well not be the real one, and another order would have others.", "The remaining notes are on the crystal's structure and ground state.", "The gap in r²SCAN+U may be too narrow, but a U on Mo or W can also open a gap in a crystal that is really a metal.", "r²SCAN+U can choose the wrong magnetic order, or give one to a crystal that really has none."], "caution": "Some of these results are doubtful; see the notes after them.", "values": {"is_altermagnet": true, "largest_spin_moment_within_a_sphere_μB": 1.74, "wave_type": "d", "mean_splitting_in_the_top_1_eV_of_filled_states_eV": 0.016, "mean_splitting_in_the_bottom_1_eV_of_empty_states_eV": 0.023, "largest_splitting_in_those_filled_states_eV": 0.075, "is_clearly_below_other_sorts_of_order": false, "best_other_order_less_best_altermagnet_meV_per_magnetic_atom": 0.0}, "structure": {"cell": {"a": 7.34, "b": 7.592, "c": 10.773}, "sites": [["K", "4e", 0, 0.25, 0.5471], ["Zn", "4c", 0.25, 0.25, 0.25], ["Mo", "4a", 0, 0, 0], ["F", "4e", 0, 0.25, 0.3036], ["F", "4e", 0, 0.25, 0.921], ["F", "16j", 0.2147, 0.0609, 0.115]], "relaxed_in": "r²SCAN+U (U = 2.7 eV on Mo)", "starting_structure": "a calculated one from the Alexandria database"}, "ground_state": {"method": "r²SCAN+U", "program": "dft", "energy_above_hull_meV_per_atom": 39, "magnetic_order": "antiferromagnetic"}, "notes_on_the_results": {"notes": ["In the calculated order, spins are opposed in all of the Mo–Mo pairs at 3.80 Å. The real crystal's pattern can be another.", "It is an altermagnet, of d-wave type. No translation or inversion takes one spin's atoms to the other's, but a twofold rotation does. So the two spins' bands are split, with a sign that changes across two surfaces through Γ. Of the orders that were searched, the best that isn't an altermagnet lies within 0.5 meV per Mo of it, which is too close to rank. That compares the best order of each sort on the structure and k-points of the search's rougher runs, and so leaves out what each gains by relaxing. An order that alternates from cell to cell is no altermagnet. For each of the 4 distinct ways to double the cell, the one that is most like this order was also run, with no atom moved from this order's own relaxed structure. The lowest of those, which alternates across the (001) planes, lies within 0.5 meV per Mo of it, which is too close to rank. The energy that is given for the best other order counts the lowest of the doubled cells too.", "The splittings leave out spin–orbit coupling, and are between each band and the same band of the other spin at its k-point. A mean splitting is over a mesh of 251 k-points that is skewed to keep off the planes where symmetry allows no splitting. The largest splitting found in the top 1 eV of the filled states is 0.075 eV, between −0.07 and 0.00 eV from the valence top, at the zone-boundary point k = (0, 0.5, 0.5). Bands are paired in order of energy, which understates a splitting where they cross. Here k is in the reciprocal axes of the conventional cell."]}, "run_times": {"this_property": ["r²SCAN+U single point with band energies (18 atoms, 5×5×5 k-mesh, bands at 125 k-points, spin-polarised): 40 s on 16 vCPUs (Intel Xeon).", "r²SCAN+U single point, 5 runs (spin-polarised): from 14 s (18 atoms, 4×4×4 k-mesh) to 26 s (36 atoms, 32 k-points) on 16 vCPUs, summing to 1.7 min.", "Together these used 37 vCPU-minutes."]}}